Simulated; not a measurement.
{"formula": "YbHCl", "space_group": "P4/nmm", "property": "surface energy and band edges", "of": {"face": "(1 0 3)", "termination": "YbCl, with H at 0.12 Å beneath it as cut"}, "method": {"name": "r²SCAN on a slab, with HSE06 for the band edges that are marked so", "program": "dft", "known_error": "In our tests on ten faces, ionisation energies were on average 0.4 eV off in HSE06 and 0.8 in r²SCAN, and up to 1.1 and 1.7 too low (MgO), and seven faces' affinities 0.3 and 0.4 eV off on average, and up to 0.9 and 1.2; the surface energy is untested."}, "notes": ["The cut breaks 16.1 Yb–Cl (2.87 to 3.15 Å) and 4.0 Yb–H (2.29 Å) bonds per nm², for the two new faces together.", "The slab is bare and stoichiometric. A learned potential (PET-OMat) chose its cut and starting positions, from which r²SCAN relaxed it, with its middle held. A reconstruction may have been missed.", "The remaining notes are on the crystal's structure and ground state.", "r²SCAN binds trivalent Yb too weakly, by about 0.6 eV for each Yb atom beyond its usual error, and divalent YbCl₂ by 0.4, in our tests against measurement.", "r²SCAN puts ytterbium's filled 4f states too high, so the real gap may be much wider than r²SCAN's.", "The ground state's two gaps alone don't show whether spin–orbit coupling has inverted the bands.", "With spin–orbit coupling a gap in r²SCAN is usually too narrow, unless the bands are inverted, so it needn't be nearer the real one than the gap without."], "caution": "Some of these results are doubtful; see the notes after them.", "structure": {"origin_choice": 2, "cell": {"a": 3.76, "c": 6.861}, "sites": [["Yb", "2c", 0.25, 0.25, 0.1918], ["H", "2a", 0.75, 0.25, 0], ["Cl", "2c", 0.25, 0.25, 0.651]], "relaxed_in": "r²SCAN", "starting_structure": "a calculated one from the Materials Project", "slab": {"atoms": 60, "thickness_A": 19.5, "surface_cell": {"a": 3.76, "b": 13.2, "gamma": 90.0}}}, "values": {"surface_energy_J_per_m2": 0.5, "ionisation_energy_eV": 2.58, "electron_affinity_eV": 2.03, "ionisation_energy_hse06_eV": 4.03, "electron_affinity_hse06_eV": 1.46, "gap_at_face_eV": 0.55, "tensile_surface_stress_averaged_over_directions_N_per_m": 0.3, "outer_atoms_move_out_from_slab_middle_A": {"Cl": 0.07, "Yb": -0.4}}, "ground_state": {"method": "r²SCAN", "program": "dft", "energy_above_hull_meV_per_atom": 0, "magnetic_order": "none"}, "notes_on_the_results": {"notes": ["The values leave out spin–orbit coupling, which takes the crystal's gap from 0.55 to 0.18 eV, and can move both band edges. If it inverts the bands, the real face may have states that cross the gap."]}, "run_times": {"this_property": ["The learned potential PET-OMat, first guess at the structure, which DFT may not use (6 atoms): 8 s on 4 vCPUs (Intel Xeon).", "The learned potential PET-OMat, screening and relaxations of candidate slabs, 2 runs (at most 128 atoms): 82 s (1 face) and 4.0 min (12 faces) on 16 vCPUs (AMD EPYC).", "r²SCAN relaxation in a fixed cell (12 atoms, 36 k-points, cell with vacuum, 5 steps): 16 s on 4 vCPUs (AMD EPYC).", "r²SCAN relaxation in a fixed cell, 3 runs (cell with vacuum): from 9 s (18 atoms, 36 k-points, 2 steps) to 58 s (60 atoms, 12 k-points, 5 steps) on 16 vCPUs (AMD EPYC), summing to 1.9 min.", "r²SCAN single point, 5 runs: from 6 s (6 atoms, 320 k-points) to 18 s (18 atoms, 64 k-points, cell with vacuum) on 4 vCPUs (AMD EPYC), summing to 54 s.", "r²SCAN single point, 3 runs (cell with vacuum): from 16 s (42 atoms, 10 k-points) to 42 s (60 atoms, 24 k-points) on 16 vCPUs (AMD EPYC), summing to 87 s.", "r²SCAN single point with band energies, 2 runs (cell with vacuum): 11 s (18 atoms, 64 k-points, bands at 23 k-points) and 70 s (60 atoms, 24 k-points, bands at 21 k-points) on 16 vCPUs (AMD EPYC).", "r²SCAN single point with band energies, 2 runs (6 atoms, bands at 1 k-point): 5 s (216 k-points) and 6 s (144 k-points) on 4 vCPUs (AMD EPYC).", "HSE06 single point with band energies (6 atoms, 144 k-points, bands at 1 k-point): 16 s on 16 vCPUs (AMD EPYC).", "HSE06 single point, 2 runs (cell with vacuum): 36 s (12 atoms, 25 k-points) and 36 min (42 atoms, 10 k-points) on 16 vCPUs (AMD EPYC).", "Together these used 13 vCPU-hours.", "These runs were for 2 cuts of its faces together."]}}